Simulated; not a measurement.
{"formula": "BiAlS3", "space_group": "Ama2", "property": "orbital make-up of the electronic states", "method": {"name": "r²SCAN+rVV10, with Löwdin's projections of the states", "program": "our DFT code", "known_error": "In our tests on 61 crystals, our DFT code and VASP agreed within 0.05 eV on a centre and 1 point on a share nine times in ten, but another choice of orbitals often changes a share by 10 to 60% of itself, and typically moves a centre by 0.1 eV, or by 0.3 for an early metal's d and 0.7 for a metal's p."}, "notes": ["Our DFT code projects the states on free atoms' orbitals, made orthogonal by Löwdin's method, and our own script averages over energy, so counts and shares are approximate.", "A shell's centre is the mean energy of the middle 80% of its filled states, over all its element's atoms, and its marks are the means around their 10% and 90% points. Its count includes its share of the bonds, so a formally empty shell has one too.", "Energies are from the valence-band top, and states are counted down to −17 eV. A shell may have gaps between its marks, so its centre is a mean and needn't be a level. Weight in a distant band can pull a mark far out, and the centre too.", "The shares of the highest filled and the lowest empty state are means over any states that are degenerate with them. Those within 0.3 eV can differ, since a flatter band nearby can outweigh that state.", "The rest of the states lies in shells that aren't named, such as most elements' outer s, or in no orbital, as between the atoms.", "These states are calculated without spin–orbit coupling, which would split Bi 6p.", "The remaining notes are on the crystal's structure and ground state.", "Without spin–orbit coupling, the gap in r²SCAN+rVV10 of a compound of Pb, Bi or Po can be far wider than the real one, as it is in PbTe and Bi₂Te₃.", "With spin–orbit coupling a gap in r²SCAN+rVV10 is usually too narrow, so it needn't be nearer the real one than the gap without."], "caution": "The crystal's structure or ground state is in some doubt; see the notes after the results.", "values": {"filled_shells": {"Bi 6s": {"electrons_per_atom": 2.0, "centre_eV": -9.68, "lower_mark_eV": -13.6, "upper_mark_eV": -2.2}, "Bi 6p": {"electrons_per_atom": 2.1, "centre_eV": null, "lower_mark_eV": null, "upper_mark_eV": -1.9}, "Al 3p": {"electrons_per_atom": 1.6, "centre_eV": null, "lower_mark_eV": null, "upper_mark_eV": -2.0}, "S 3p": {"electrons_per_atom": 4.7, "centre_eV": -2.35, "lower_mark_eV": -4.8, "upper_mark_eV": -0.7}}, "shares_within_0.3_eV_of_the_valence_band_top_percent": {"S 3p": 83, "Bi 6s": 12, "Al 3p": 2, "Bi 6p": 1, "the rest": 2}, "shares_within_0.3_eV_of_the_conduction_band_bottom_percent": {"Bi 6p": 51, "S 3p": 19, "Al 3p": 10, "Bi 6s": 1, "the rest": 19}, "shares_of_the_highest_filled_state_percent": {"S 3p": 84, "Bi 6s": 13, "Al 3p": 2, "the rest": 2}, "shares_of_the_lowest_empty_state_percent": {"Bi 6p": 41, "S 3p": 17, "Al 3p": 14, "the rest": 29}}, "structure": {"cell": {"a": 3.872, "b": 21.323, "c": 6.219}, "sites": [["Bi", "4b", 0.25, 0.1634, 0], ["Al", "4b", 0.25, 0.3862, 0.0546], ["S", "4b", 0.25, 0.0711, 0.7024], ["S", "4b", 0.25, 0.29, 0.2064], ["S", "4b", 0.25, 0.4066, 0.7055]], "relaxed_in": "r²SCAN+rVV10", "starting_structure": "a calculated one from the Alexandria database"}, "ground_state": {"method": "r²SCAN+rVV10", "program": "our DFT code", "energy_above_hull_meV_per_atom": 50, "magnetic_order": "none"}, "notes_on_the_results": {"notes": ["Part of Bi 6p lies far down, among the s bands, which pull its lower mark down to −11.7 eV, and can pull its centre too, which comes out at −4.19 eV, so neither is given as a value.", "Part of Al 3p lies far down, among the s bands, which pull its lower mark down to −13.1 eV, and can pull its centre too, which comes out at −6.66 eV, so neither is given as a value.", "The remaining notes are on the crystal's structure and ground state.", "Learned potentials relaxed some other structures of this formula and put them higher, and DFT didn't calculate them, so one may still be lower."]}, "run_times": {"this_property": ["Our DFT code, r²SCAN+rVV10 single point with density of states (10 atoms, 175 k-points, 1,400-point k-mesh for the density of states): 35 s on 16 vCPUs (AMD EPYC)."]}}